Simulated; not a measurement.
{"formula": "Ag2Sc2PuS6", "space_group": "C2/m", "property": "orbital make-up of the electronic states", "method": {"name": "r²SCAN, with Löwdin's projections of the states", "program": "our DFT code", "known_error": "In our tests on 61 crystals, our DFT code and VASP agreed within 0.05 eV on a centre and 1 point on a share nine times in ten, but another choice of orbitals often changes a share by 10 to 60% of itself, and typically moves a centre by 0.1 eV, or by 0.3 for an early metal's d and 0.7 for a metal's p."}, "notes": ["Our DFT code projects the states on free atoms' orbitals, made orthogonal by Löwdin's method, and our own script averages over energy, so counts and shares are approximate.", "A shell's centre is the mean energy of the middle 80% of its filled states, over all its element's atoms, and its marks are the means around their 10% and 90% points. Its count includes its share of the bonds, so a formally empty shell has one too.", "In reality the 5f states of Pu are much changed by spin–orbit coupling and by correlation, which are left out, so their figures are only a rough guide.", "The shares of the highest filled and the lowest empty state are means over any states that are degenerate with them. Those within 0.3 eV can differ, since a flatter band nearby can outweigh that state.", "The rest of the states lies in shells that aren't named, such as most elements' outer s, or in no orbital, as between the atoms. Most metals' empty p shells aren't projected on, so their neighbours' counts and shares take in part of that weight.", "The d shells of Sc and Pu are wide enough to take in part of the neighbours' states, so their weight in the filled states can be too high.", "The remaining notes are on the crystal's structure and ground state.", "A partly filled 5f shell has several states in r²SCAN, and a calculation can end in one that is up to 0.1 eV per atom above the lowest, with another gap and another ranking of the magnetic orders.", "r²SCAN puts the filled 5f levels of plutonium too high and the empty ones too low, so the real gap may be much wider than r²SCAN's.", "r²SCAN can choose the wrong magnetic order, or give one to a crystal that really has none."], "caution": "The crystal's structure or ground state is in some doubt; see the notes after the results.", "values": {"filled_shells": {"Ag 4d": {"electrons_per_atom": 9.8, "centre_eV": -3.21, "lower_mark_eV": -4.3, "upper_mark_eV": -1.5}, "Sc 3d": {"electrons_per_atom": 1.6, "centre_eV": null, "lower_mark_eV": null, "upper_mark_eV": -1.0}, "Pu 6d": {"electrons_per_atom": 2.5, "centre_eV": null, "lower_mark_eV": null, "upper_mark_eV": -1.8}, "Pu 5f": {"electrons_per_atom": 5.1, "centre_eV": -1.25, "lower_mark_eV": -2.4, "upper_mark_eV": -0.4}, "S 3p": {"electrons_per_atom": 4.7, "centre_eV": -2.45, "lower_mark_eV": -4.3, "upper_mark_eV": -0.8}}, "shares_within_0.3_eV_of_the_valence_band_top_percent": {"S 3p": 50, "Pu 5f": 28, "Ag 4d": 13, "Sc 3d": 4, "Pu 6d": 1, "the rest": 4}, "shares_within_0.3_eV_of_the_conduction_band_bottom_percent": {"Pu 5f": 78, "S 3p": 13, "Sc 3d": 6, "Ag 4d": 1, "the rest": 2}, "shares_of_the_highest_filled_state_percent": {"S 3p": 63, "Ag 4d": 18, "Pu 5f": 11, "Sc 3d": 2, "Pu 6d": 1, "the rest": 4}, "shares_of_the_lowest_empty_state_percent": {"Pu 5f": 86, "S 3p": 7, "Sc 3d": 5, "the rest": 1}}, "structure": {"cell": {"a": 6.603, "b": 11.611, "c": 6.456, "beta": 100.5}, "sites": [["Ag", "4g", 0, 0.1282, 0], ["Sc", "4h", 0, 0.3344, 0.5], ["Pu", "2c", 0, 0, 0.5], ["S", "4i", 0.3027, 0, 0.2754], ["S", "8j", 0.2084, 0.1744, 0.7213]], "relaxed_in": "r²SCAN", "starting_structure": "a calculated one from the Alexandria database"}, "ground_state": {"method": "r²SCAN", "program": "our DFT code", "energy_above_hull_meV_per_atom": 29, "magnetic_order": "antiferromagnetic", "kind_of_order_is_decided_in_this_method": false}, "notes_on_the_results": {"notes": ["Part of Sc 3d lies far down, among the s bands, which pull its lower mark down to −9.0 eV, and can pull its centre too, which comes out at −2.79 eV, so neither is given as a value.", "Part of Pu 6d lies far down, among the s bands, which pull its lower mark down to −12.4 eV, and can pull its centre too, which comes out at −5.13 eV, so neither is given as a value.", "Energies are from the valence-band top, and states are counted down to −12 eV, or −17 for Sc 3d, Pu 6d and S 3p. A shell may have gaps between its marks, so its centre is a mean and needn't be a level. Weight in a distant band can pull a mark far out, and the centre too.", "The remaining notes are on the crystal's structure and ground state.", "The ground state's moments on plutonium are the spins alone, without the orbital moments that spin–orbit coupling brings. The real moments on plutonium, and their order, may be quite different, or they may vanish.", "The magnetic order is undecided, since the lowest states are too close to rank with confidence.", "In its magnetic order, a distortion strains the crystal by up to 0.3% and shifts atoms by up to 0.01 Å, which is averaged out in the structure that is given."]}, "run_times": {"this_property": ["Our DFT code, r²SCAN single point with density of states (22 atoms, 80 k-points, 378-point k-mesh for the density of states, spin-polarised): 5.5 min on 16 vCPUs (Intel Xeon)."]}}